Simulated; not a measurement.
{"formula": "BaF2", "space_group": "Fm-3m", "property": "the optical frequencies, with the atoms that move in each", "method": {"name": "lattice dynamics at Γ, starting from the crystal as relaxed in RPBE", "program": "our DFT code", "run_in": "RPBE", "as_run": ["Our DFT code calculated the vibrations at Γ by perturbation theory in RPBE, for the relaxed crystal."], "in_general": "The harmonic frequencies at the zone centre of the primitive cell are calculated in the ground state's own method and magnetic order, for a metal or an insulator. They leave out the longitudinal shift, anharmonicity and the rest of the zone, so they can't show that a crystal is stable. Against 15 or more crystals' measurements, r²SCAN's and HSE06's highest frequency was typically 2 or 3% off, more if soft. Our DFT code gives the force constants, or VASP the forces on displaced atoms, from which our own scripts take them. The scripts impose the crystal's symmetry and the acoustic sum rule, and find the modes."}, "notes": ["Our DFT code calculated the vibrations at Γ by perturbation theory in RPBE, for the relaxed crystal."], "values": {"lowest_optical_vibration_at_Γ_in_cm⁻¹": 141, "highest_vibration_at_Γ_without_the_longitudinal_shift_in_cm⁻¹": 215}, "structure": {"cell": {"a": 6.358}, "sites": [["Ba", "4a", 0, 0, 0], ["F", "8c", 0.25, 0.25, 0.25]], "relaxed_in": "RPBE", "starting_structure": "a measured one from the Crystallography Open Database"}, "notes_on_the_results": {"notes": ["Optical vibrations at Γ in cm⁻¹, each with the element that has the largest share of its kinetic energy: 141 (×3, 78% F), 215 (×3, 100% F). In a polar crystal these are the transverse frequencies.", "Each element's frequency in cm⁻¹, if one of its atoms moved in every primitive cell, all in step, with the other atoms held, as a root mean square over sites and directions: Ba 66 and F 176. The root mean square of all the frequencies at Γ, with the three acoustic ones as zero, is 149 cm⁻¹."]}, "run_times": {"this_calculation": ["Our DFT code, RPBE DFPT Γ-point phonons with their ground state (3 atoms, 5×5×5 k-mesh): 2 s on 4 vCPUs (AMD EPYC)."]}}